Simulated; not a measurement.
{"formula": "Sr4Pd2Cu", "space_group": "Cm", "property": "Bader charges", "method": {"name": "r²SCAN, with Bader's analysis of the density", "program": "our DFT code", "known_error": "In our tests on over 100 crystals, our DFT code's and VASP's mean charges of an element differed by 0.01 e in the median, and by about 0.3 e at most, in perchlorates, where our DFT code's match a calculation with all the electrons."}, "notes": ["Sites are numbered by element in the order of the structure's list, and are given only where an element's atoms differ by 0.05 e or more.", "A Bader charge is not an oxidation state: in a salt it's usually smaller, and in an alloy it also counts how the atoms share the space.", "Our own script averages the atoms' charges, and gives any maximum of the density on a bond between two like atoms of a non-metal or metalloid to those atoms.", "Electrons between the atoms, as in an electride, count as an atom's unless the density has a maximum there."], "structure": {"cell": {"a": 12.29, "b": 9.179, "c": 8.283, "beta": 108.72}, "sites": [["Sr", "2a", 0, 0, 0], ["Sr", "2a", 0.0101, 0, 0.5061], ["Sr", "2a", 0.4889, 0, 0.9917], ["Sr", "2a", 0.5006, 0, 0.5038], ["Sr", "4b", 0.221, 0.2451, 0.8594], ["Sr", "4b", 0.2408, 0.2472, 0.3639], ["Pd", "2a", 0.2776, 0, 0.1378], ["Pd", "2a", 0.2896, 0, 0.64], ["Pd", "4b", 0.4327, 0.2592, 0.714], ["Cu", "2a", 0.7796, 0, 0.1355], ["Cu", "2a", 0.8069, 0, 0.6531]], "relaxed_in": "r²SCAN", "starting_structure": "a calculated one from the Alexandria database"}, "values": {"mean_charges_e": {"Sr": 1.17, "Pd": -1.68, "Cu": -1.33}, "charges_of_unlike_sites_e": {"Sr1": 1.18, "Sr2": 1.14, "Sr3": 1.2, "Sr4": 1.15, "Sr5": 1.26, "Sr6": 1.1, "Pd1": -1.94, "Pd2": -1.47, "Pd3": -1.66, "Cu1": -1.65, "Cu2": -1.0}, "mean_basin_volumes_Å3": {"Sr": 25.5, "Pd": 40.1, "Cu": 38.8}}, "ground_state": {"method": "r²SCAN", "program": "our DFT code", "energy_above_hull_meV_per_atom": 49, "magnetic_order": "none"}, "run_times": {"this_property": ["Our DFT code, r²SCAN single point with Bader charges (14 atoms, 243 k-points): 41 s on 16 vCPUs (AMD EPYC)."]}}